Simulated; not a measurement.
{"material": "Pnnm PtO₂(100) on Pnma GeSe(100)", "family": "junctions of semiconductors and insulators", "design": {"substrate": "GeSe", "film": "PtO2", "fit": 1}, "method": "One abrupt interface between two stoichiometric slabs in vacuum, at 0 K, with the film strained to the substrate. Indices are on the axes of each space group's standard setting. Each crystal was relaxed beforehand in r²SCAN+rVV10 in VASP. The learned potential PET-MAD ranked its faces and endings, and with D3 chose the arrangement, and but for magnetic metals and some other magnets set the film's thinning and inner displacements and each slab's far face, which DFT holds as they are. r²SCAN+rVV10 in our DFT code (PAW, 480 eV, dipole correction) relaxed up to 6 Å on each side of the interface, and the same atoms of each slab alone, for up to three pairs of endings. The values are those of the pair with the highest work of separation less the cost of its two cuts, which is the potential's less what the bare slabs gain in DFT. Band edges are those of the unstrained bulk crystals in HSE06, plus any spin–orbit shift from r²SCAN in VASP, lined up by the atoms' potentials in each slab's middle, and followed to the interface along any field there.", "check_against_measurements": {"summary": "The valence offsets were compared with published measurements on 103 pairs, whatever face was measured, and the conduction offsets on 40, many of them derived from measured gaps. They were 0.91 and 0.93 eV off (root mean square). Half of the valence offsets were within 0.38 eV, but 19 missed by over 1 eV, and the worst by 3.9 eV. Sorted afterwards, those with a face that is said to be made neutral by a partly filled plane, or with a warning of a field, did no better than predicting no change, and those with a gap of over 6 eV were about 1.2 eV off. The work and the dipole are unchecked. About a fifth of the library was added after this comparison: most of its magnets, ordered alloys and semimetals, every crystal of over 24 atoms, and those with Pr, Nd or a noble gas.", "properties": {"valence offset": {"bar": "missed, with a mean error in a change of 0.92 eV, against a bar of 0.35 and 1.76 for predicting no change", "least_change_taken_as_resolved": "0.95 eV"}, "conduction offset": {"bar": "missed, with a mean error in a change of 0.70 eV, against a bar of 0.35 and 1.42 for predicting no change", "least_change_taken_as_resolved": "0.95 eV"}}}, "warnings": ["Nothing tests how far the two crystals would react in time, or whether this interface could be grown. Other faces, endings or oxygen contents can give very different values."], "caution": "Some of these results are doubtful; see the notes after them.", "substrate": {"formula": "GeSe", "space_group": "Pnma", "lattice_lengths_A": [10.904, 3.785, 4.571], "face": "(100)", "cells_in_the_ending": 1, "outer_planes_before_relaxing": "GeSe, GeSe at 2.6 Å", "on_the_relaxed_bare_face": "each element's outermost atom lies at a depth of 0.0 Å for Ge and 0.2 Å for Se", "hse06_gap_eV": 1.33, "r2scan_rvv10_gap_without_spin_orbit_coupling_eV": 1.04, "spin_orbit_coupling_included": true, "bare_ionisation_energy_eV": 4.97, "bare_electron_affinity_eV": 3.63}, "film": {"formula": "PtO2", "space_group": "Pnnm", "lattice_lengths_A": [4.501, 4.525, 3.154], "face": "(100)", "cells_in_the_ending": 1, "outer_planes_before_relaxing": "O, Pt at 0.6 Å, O at 1.3 Å, O at 2.3 Å", "on_the_relaxed_bare_face": "each element's outermost atom lies at a depth of 0.0 Å for O and 0.9 Å for Pt", "note": "The lattice lengths are the unstrained crystal's, and the bare levels the strained film's.", "hse06_gap_eV": 2.11, "r2scan_rvv10_gap_without_spin_orbit_coupling_eV": 0.87, "spin_orbit_coupling_included": true, "bare_ionisation_energy_eV": 8.16, "bare_electron_affinity_eV": 6.05}, "fit": "5 cells of PtO₂(100) on 4 of GeSe(100), with [010] along [001], in 69.2 Å² and 230 atoms; the film is strained by +1.0% and −4.0% in the plane and +1.8% along its normal", "values": {"valence_offset_eV": -1.28, "conduction_offset_eV": -0.49, "work_of_separation_J_per_m2": 1.95, "shortest_distance_across_A": 1.85, "interface_dipole_eV": 1.92, "alignment": "staggered (type II), with the lower conduction edge in PtO₂ and the higher valence edge in GeSe"}, "standard_errors": {}, "definitions": {"valence_offset_eV": "The film's valence edge less the substrate's.", "conduction_offset_eV": "The film's conduction edge less the substrate's.", "work_of_separation_J_per_m2": "The energy to part the interface into two relaxed slabs, with the film still strained.", "shortest_distance_across_A": "The shortest distance between an atom of the substrate and one of the film.", "interface_dipole_eV": "How far joining raises the film's levels against the substrate's, from where a common vacuum level puts them."}, "search": ["the learned potential PET-MAD, with D3's dispersion, relaxed 32 placings, and has a work of separation of 1.88 J/m² for this one", "GeSe ends, before relaxing and in one cell of its face, in GeSe, GeSe at 2.6 Å", "PtO₂ ends, before relaxing and in one cell of its face, in O, Pt at 0.6 Å, O at 1.3 Å, O at 2.3 Å"], "other_endings": [], "bonding": "shortest distance across 1.85 Å (O–Ge, the film's atom first); contacts within 1.17 times their covalent radii and 0.7 Å of both atoms' shortest: O–Ge 7.2 per nm² at 1.85–2.00 Å, Pt–Ge 2.9 per nm² at 2.42–2.43 Å, Pt–Se 4.3 per nm² at 2.51–2.58 Å", "structure": {"cell_A": [[0.0, 4.571, 0.0], [-15.142, 0.0, 0.0], [0.0, 0.0, 64.0]], "symbols": "Ge Se Se Ge Ge Se Se Ge Ge Se Se Ge Ge Se Se Ge Ge Se Se Ge Ge Se Se Ge Ge Se Se Ge Ge Se Se Ge Ge Se Se Ge Ge Se Se Ge Ge Se Se Ge Ge Se Se Ge Ge Se Se Ge Ge Se Se Ge Ge Se Se Ge Ge Se Se Ge Ge Se Se Ge Ge Se Se Ge Ge Se Se Ge Ge Se Se Ge O Pt O O Pt O O Pt O O Pt O O Pt O O Pt O O Pt O O Pt O O Pt O O Pt O O Pt O O Pt O O Pt O O Pt O O Pt O O Pt O O Pt O O Pt O O Pt O O Pt O O Pt O O Pt O O Pt O O Pt O O Pt O O Pt O O Pt O O Pt O O Pt O O Pt O O Pt O O Pt O O Pt O O Pt O O Pt O O Pt O O Pt O O Pt O O Pt O O Pt O O Pt O O Pt O O Pt O O Pt O O Pt O O Pt O O Pt O O Pt O O Pt O O Pt O", "substrate_atoms": 80, "positions_from_the_learned_potential_A": [[-8.52, 2.82, 7.55], [-10.41, 4.54, 7.76], [-8.52, 2.26, 10.02], [-10.41, 0.55, 10.24], [-8.52, 4.04, 13.07], [-10.41, 2.34, 13.34], [-8.52, 0.05, 15.56], [-10.41, 1.75, 15.83], [-8.52, 2.82, 18.52], [-10.41, 4.52, 18.79], [-8.52, 2.23, 21.02], [-10.41, 0.53, 21.28], [-8.52, 4.04, 23.97], [-10.41, 2.34, 24.24], [-8.52, 0.05, 26.47], [-10.41, 1.75, 26.74], [-8.66, 3.24, 28.85], [-10.37, 0.11, 29.76], [-8.19, 2.97, 32.67], [-10.29, 2.11, 33.46], [-4.74, 2.82, 7.55], [-6.63, 4.54, 7.76], [-4.73, 2.26, 10.02], [-6.63, 0.55, 10.24], [-4.73, 4.04, 13.07], [-6.62, 2.34, 13.34], [-4.73, 0.05, 15.56], [-6.62, 1.75, 15.83], [-4.73, 2.82, 18.52], [-6.62, 4.52, 18.79], [-4.73, 2.23, 21.02], [-6.62, 0.53, 21.28], [-4.73, 4.04, 23.97], [-6.62, 2.34, 24.24], [-4.73, 0.05, 26.47], [-6.62, 1.75, 26.74], [-4.87, 3.4, 29.07], [-6.76, 0.24, 29.48], [-4.87, 2.86, 32.57], [-6.61, 1.0, 32.4], [-0.95, 2.82, 7.55], [-2.84, 4.54, 7.76], [-0.95, 2.26, 10.02], [-2.84, 0.55, 10.24], [-0.95, 4.04, 13.07], [-2.84, 2.34, 13.34], [-0.95, 0.05, 15.56], [-2.84, 1.75, 15.83], [-0.95, 2.82, 18.52], [-2.84, 4.52, 18.79], [-0.95, 2.23, 21.02], [-2.84, 0.53, 21.28], [-0.95, 4.04, 23.97], [-2.84, 2.34, 24.24], [-0.95, 0.05, 26.47], [-2.84, 1.75, 26.74], [-0.99, 3.32, 29.94], [-2.97, 0.45, 30.12], [-1.17, 2.76, 32.6], [-3.03, 1.36, 32.41], [-12.31, 2.82, 7.55], [-14.2, 4.54, 7.76], [-12.3, 2.26, 10.02], [-14.2, 0.55, 10.24], [-12.3, 4.04, 13.07], [-14.2, 2.34, 13.34], [-12.3, 0.05, 15.56], [-14.2, 1.75, 15.83], [-12.3, 2.82, 18.52], [-14.2, 4.52, 18.79], [-12.3, 2.23, 21.02], [-14.2, 0.53, 21.28], [-12.3, 4.04, 23.97], [-14.2, 2.34, 24.24], [-12.3, 0.05, 26.47], [-14.2, 1.75, 26.74], [-12.37, 3.2, 29.41], [-14.23, 0.25, 30.02], [-12.09, 1.81, 31.82], [-13.72, 1.58, 33.69], [-1.77, 2.55, 56.45], [-3.29, 1.68, 55.57], [-1.77, 0.51, 54.95], [-3.28, 2.8, 53.94], [-1.77, 3.96, 53.3], [-3.28, 0.53, 52.64], [-1.77, 2.81, 51.65], [-3.29, 1.68, 51.0], [-1.77, 0.54, 50.36], [-3.29, 2.82, 49.35], [-1.77, 3.96, 48.71], [-3.29, 0.53, 48.07], [-1.77, 2.82, 47.06], [-3.29, 1.68, 46.42], [-1.77, 0.54, 45.78], [-3.29, 2.82, 44.77], [-1.77, 3.96, 44.13], [-3.29, 0.53, 43.49], [-1.77, 2.82, 42.48], [-3.29, 1.68, 41.84], [-1.77, 0.54, 41.2], [-3.29, 2.82, 40.19], [-1.78, 3.96, 39.55], [-3.29, 0.55, 38.87], [-1.78, 2.8, 37.91], [-3.28, 1.7, 37.19], [-1.78, 0.51, 36.56], [-3.25, 2.85, 35.44], [-1.68, 3.96, 34.83], [-3.16, 0.47, 33.98], [-4.8, 2.55, 56.45], [-6.31, 1.68, 55.57], [-4.8, 0.51, 54.95], [-6.31, 2.8, 53.94], [-4.8, 3.96, 53.3], [-6.31, 0.53, 52.64], [-4.8, 2.81, 51.65], [-6.32, 1.68, 51.0], [-4.8, 0.54, 50.36], [-6.31, 2.82, 49.35], [-4.8, 3.96, 48.71], [-6.32, 0.53, 48.07], [-4.8, 2.82, 47.06], [-6.32, 1.68, 46.42], [-4.8, 0.54, 45.78], [-6.31, 2.82, 44.77], [-4.8, 3.96, 44.13], [-6.32, 0.53, 43.49], [-4.8, 2.82, 42.48], [-6.32, 1.68, 41.84], [-4.8, 0.54, 41.2], [-6.31, 2.82, 40.19], [-4.8, 3.97, 39.53], [-6.3, 0.55, 38.88], [-4.78, 2.86, 37.85], [-6.3, 1.73, 37.22], [-4.79, 0.59, 36.51], [-6.32, 2.92, 35.52], [-4.78, 4.02, 34.82], [-6.35, 0.59, 34.21], [-7.83, 2.55, 56.45], [-9.34, 1.68, 55.57], [-7.83, 0.51, 54.95], [-9.34, 2.8, 53.94], [-7.83, 3.96, 53.3], [-9.34, 0.53, 52.64], [-7.83, 2.81, 51.65], [-9.34, 1.68, 51.0], [-7.83, 0.54, 50.36], [-9.34, 2.82, 49.35], [-7.83, 3.96, 48.71], [-9.34, 0.53, 48.07], [-7.83, 2.82, 47.06], [-9.34, 1.68, 46.42], [-7.83, 0.54, 45.78], [-9.34, 2.82, 44.77], [-7.83, 3.96, 44.13], [-9.34, 0.53, 43.49], [-7.83, 2.82, 42.48], [-9.34, 1.68, 41.84], [-7.83, 0.54, 41.2], [-9.34, 2.82, 40.19], [-7.82, 3.97, 39.55], [-9.34, 0.53, 38.94], [-7.81, 2.84, 37.91], [-9.33, 1.69, 37.32], [-7.82, 0.58, 36.63], [-9.3, 2.85, 35.65], [-7.87, 4.07, 34.92], [-9.61, 0.53, 34.1], [-10.86, 2.55, 56.45], [-12.37, 1.68, 55.57], [-10.86, 0.51, 54.95], [-12.37, 2.8, 53.94], [-10.86, 3.96, 53.3], [-12.37, 0.53, 52.64], [-10.86, 2.81, 51.65], [-12.37, 1.68, 51.0], [-10.86, 0.54, 50.36], [-12.37, 2.82, 49.35], [-10.86, 3.96, 48.71], [-12.37, 0.53, 48.07], [-10.86, 2.82, 47.06], [-12.37, 1.68, 46.42], [-10.86, 0.54, 45.78], [-12.37, 2.82, 44.77], [-10.86, 3.96, 44.13], [-12.37, 0.53, 43.49], [-10.86, 2.82, 42.48], [-12.37, 1.68, 41.84], [-10.86, 0.54, 41.2], [-12.37, 2.82, 40.19], [-10.85, 3.96, 39.58], [-12.39, 0.52, 38.99], [-10.86, 2.8, 37.97], [-12.38, 1.62, 37.36], [-10.86, 0.58, 36.68], [-12.29, 2.6, 35.67], [-10.9, 3.85, 35.0], [-12.49, 0.17, 34.11], [-13.88, 2.55, 56.45], [-0.26, 1.68, 55.57], [-13.88, 0.51, 54.95], [-0.26, 2.8, 53.94], [-13.88, 3.96, 53.3], [-0.26, 0.53, 52.64], [-13.88, 2.81, 51.65], [-0.26, 1.68, 51.0], [-13.89, 0.54, 50.36], [-0.26, 2.82, 49.35], [-13.89, 3.96, 48.71], [-0.26, 0.53, 48.07], [-13.89, 2.82, 47.06], [-0.26, 1.68, 46.42], [-13.89, 0.54, 45.78], [-0.26, 2.82, 44.77], [-13.89, 3.96, 44.13], [-0.26, 0.53, 43.49], [-13.89, 2.82, 42.48], [-0.26, 1.68, 41.84], [-13.89, 0.54, 41.2], [-0.26, 2.82, 40.19], [-13.9, 3.95, 39.57], [-0.26, 0.52, 38.93], [-13.91, 2.8, 37.93], [-0.28, 1.63, 37.29], [-13.88, 0.62, 36.5], [-0.35, 2.66, 35.59], [-13.86, 3.6, 34.97], [-15.06, 0.28, 33.96]], "relaxed_positions_A": [[-8.52, 2.82, 7.55], [-10.41, 4.54, 7.76], [-8.52, 2.26, 10.02], [-10.41, 0.55, 10.24], [-8.52, 4.04, 13.07], [-10.41, 2.34, 13.34], [-8.52, 0.05, 15.56], [-10.41, 1.75, 15.83], [-8.52, 2.82, 18.52], [-10.41, 4.52, 18.79], [-8.52, 2.23, 21.02], [-10.41, 0.53, 21.28], [-8.52, 4.04, 23.97], [-10.41, 2.34, 24.24], [-8.52, 0.05, 26.47], [-10.41, 1.75, 26.74], [-8.51, 3.21, 28.8], [-10.28, 0.04, 29.78], [-8.21, 3.04, 32.73], [-10.35, 2.15, 33.43], [-4.74, 2.82, 7.55], [-6.63, 4.54, 7.76], [-4.73, 2.26, 10.02], [-6.63, 0.55, 10.24], [-4.73, 4.04, 13.07], [-6.62, 2.34, 13.34], [-4.73, 0.05, 15.56], [-6.62, 1.75, 15.83], [-4.73, 2.82, 18.52], [-6.62, 4.52, 18.79], [-4.73, 2.23, 21.02], [-6.62, 0.53, 21.28], [-4.73, 4.04, 23.97], [-6.62, 2.34, 24.24], [-4.73, 0.05, 26.47], [-6.62, 1.75, 26.74], [-4.72, 3.06, 29.63], [-6.59, 0.08, 29.5], [-4.78, 2.94, 32.64], [-6.54, 1.11, 32.43], [-0.95, 2.82, 7.55], [-2.84, 4.54, 7.76], [-0.95, 2.26, 10.02], [-2.84, 0.55, 10.24], [-0.95, 4.04, 13.07], [-2.84, 2.34, 13.34], [-0.95, 0.05, 15.56], [-2.84, 1.75, 15.83], [-0.95, 2.82, 18.52], [-2.84, 4.52, 18.79], [-0.95, 2.23, 21.02], [-2.84, 0.53, 21.28], [-0.95, 4.04, 23.97], [-2.84, 2.34, 24.24], [-0.95, 0.05, 26.47], [-2.84, 1.75, 26.74], [-0.93, 3.06, 30.08], [-2.79, 0.02, 29.51], [-1.24, 2.77, 32.73], [-3.05, 1.03, 32.42], [-12.31, 2.82, 7.55], [-14.2, 4.54, 7.76], [-12.3, 2.26, 10.02], [-14.2, 0.55, 10.24], [-12.3, 4.04, 13.07], [-14.2, 2.34, 13.34], [-12.3, 0.05, 15.56], [-14.2, 1.75, 15.83], [-12.3, 2.82, 18.52], [-14.2, 4.52, 18.79], [-12.3, 2.23, 21.02], [-14.2, 0.53, 21.28], [-12.3, 4.04, 23.97], [-14.2, 2.34, 24.24], [-12.3, 0.05, 26.47], [-14.2, 1.75, 26.74], [-12.26, 3.12, 29.41], [-14.2, 0.08, 29.9], [-12.15, 1.73, 31.76], [-13.87, 1.7, 33.62], [-1.79, 2.62, 56.48], [-3.31, 1.76, 55.6], [-1.79, 0.59, 54.98], [-3.3, 2.88, 53.97], [-1.79, 4.04, 53.33], [-3.3, 0.61, 52.67], [-1.79, 2.89, 51.68], [-3.31, 1.75, 51.03], [-1.79, 0.62, 50.39], [-3.31, 2.9, 49.38], [-1.79, 4.04, 48.74], [-3.31, 0.61, 48.1], [-1.79, 2.89, 47.09], [-3.31, 1.75, 46.45], [-1.79, 0.62, 45.81], [-3.31, 2.9, 44.8], [-1.79, 4.04, 44.16], [-3.31, 0.61, 43.52], [-1.79, 2.89, 42.51], [-3.31, 1.75, 41.87], [-1.79, 0.62, 41.23], [-3.31, 2.9, 40.22], [-1.8, 4.03, 39.59], [-3.31, 0.61, 38.92], [-1.78, 2.87, 37.96], [-3.3, 1.78, 37.27], [-1.8, 0.6, 36.68], [-3.27, 2.94, 35.57], [-1.69, 4.0, 34.94], [-3.2, 0.57, 34.24], [-4.82, 2.62, 56.48], [-6.33, 1.76, 55.6], [-4.82, 0.59, 54.98], [-6.33, 2.88, 53.97], [-4.82, 4.04, 53.33], [-6.33, 0.61, 52.67], [-4.82, 2.89, 51.68], [-6.33, 1.75, 51.03], [-4.82, 0.62, 50.39], [-6.33, 2.9, 49.38], [-4.82, 4.04, 48.74], [-6.33, 0.61, 48.1], [-4.82, 2.89, 47.09], [-6.33, 1.75, 46.45], [-4.82, 0.62, 45.81], [-6.33, 2.9, 44.8], [-4.82, 4.04, 44.16], [-6.33, 0.61, 43.52], [-4.82, 2.89, 42.51], [-6.33, 1.75, 41.87], [-4.82, 0.62, 41.23], [-6.33, 2.9, 40.22], [-4.82, 4.05, 39.57], [-6.32, 0.62, 38.91], [-4.81, 2.93, 37.9], [-6.33, 1.8, 37.27], [-4.82, 0.67, 36.62], [-6.37, 3.0, 35.58], [-4.8, 4.08, 34.91], [-6.36, 0.64, 34.25], [-7.85, 2.62, 56.48], [-9.36, 1.76, 55.6], [-7.85, 0.59, 54.98], [-9.36, 2.88, 53.97], [-7.85, 4.04, 53.33], [-9.36, 0.61, 52.67], [-7.85, 2.89, 51.68], [-9.36, 1.75, 51.03], [-7.85, 0.62, 50.39], [-9.36, 2.9, 49.38], [-7.85, 4.04, 48.74], [-9.36, 0.61, 48.1], [-7.85, 2.89, 47.09], [-9.36, 1.75, 46.45], [-7.85, 0.62, 45.81], [-9.36, 2.9, 44.8], [-7.85, 4.04, 44.16], [-9.36, 0.61, 43.52], [-7.85, 2.89, 42.51], [-9.36, 1.75, 41.87], [-7.85, 0.62, 41.23], [-9.36, 2.9, 40.22], [-7.84, 4.05, 39.58], [-9.36, 0.6, 38.96], [-7.85, 2.91, 37.94], [-9.37, 1.76, 37.34], [-7.84, 0.66, 36.67], [-9.34, 2.94, 35.69], [-7.9, 4.14, 34.96], [-9.64, 0.6, 34.15], [-10.87, 2.62, 56.48], [-12.39, 1.76, 55.6], [-10.87, 0.59, 54.98], [-12.39, 2.88, 53.97], [-10.87, 4.04, 53.33], [-12.39, 0.61, 52.67], [-10.87, 2.89, 51.68], [-12.39, 1.75, 51.03], [-10.88, 0.62, 50.39], [-12.39, 2.9, 49.38], [-10.88, 4.04, 48.74], [-12.39, 0.61, 48.1], [-10.88, 2.89, 47.09], [-12.39, 1.75, 46.45], [-10.88, 0.62, 45.81], [-12.39, 2.9, 44.8], [-10.88, 4.04, 44.16], [-12.39, 0.61, 43.52], [-10.88, 2.89, 42.51], [-12.39, 1.75, 41.87], [-10.88, 0.62, 41.23], [-12.39, 2.9, 40.22], [-10.88, 4.03, 39.61], [-12.4, 0.58, 39.03], [-10.88, 2.86, 37.99], [-12.39, 1.68, 37.4], [-10.88, 0.64, 36.7], [-12.32, 2.66, 35.71], [-10.93, 3.9, 35.01], [-12.55, 0.3, 34.14], [-13.9, 2.62, 56.48], [-0.28, 1.76, 55.6], [-13.9, 0.59, 54.98], [-0.28, 2.88, 53.97], [-13.9, 4.04, 53.33], [-0.27, 0.61, 52.67], [-13.9, 2.89, 51.68], [-0.28, 1.75, 51.03], [-13.9, 0.62, 50.39], [-0.28, 2.9, 49.38], [-13.9, 4.04, 48.74], [-0.28, 0.61, 48.1], [-13.9, 2.89, 47.09], [-0.28, 1.75, 46.45], [-13.9, 0.62, 45.81], [-0.28, 2.9, 44.8], [-13.9, 4.04, 44.16], [-0.28, 0.61, 43.52], [-13.9, 2.89, 42.51], [-0.28, 1.75, 41.87], [-13.9, 0.62, 41.23], [-0.28, 2.9, 40.22], [-13.91, 4.02, 39.61], [-0.27, 0.58, 38.99], [-13.92, 2.86, 37.97], [-0.28, 1.69, 37.35], [-13.9, 0.66, 36.59], [-0.33, 2.71, 35.66], [-13.86, 3.68, 35.01], [-15.09, 0.36, 34.06]], "largest_force_eV_per_A": 0.064}, "notes_on_the_results": {"warnings": ["Alone, the slab of PtO₂ has states deep in its gap, as a face that isn't fully reconstructed does. Its bare levels, the dipole and the work may therefore be far from a real surface's, and so may the line-up where the crystals hardly bond.", "The joined cell has next to no gap in r²SCAN, so the offsets depend on how the states there are filled.", "The joined cell has rearranged, moving an atom of Ge in GeSe by 2.0 Å, and another search could end elsewhere.", "The calculated cell of GeSe differs in shape from its measured one by over 5%, so the fit and the strains may not be the real crystal's."]}, "run_times": ["structure search with the learned potential PET-MAD and D3 (230 atoms): 617 s on 16 vCPUs (Intel Xeon).", "r²SCAN+rVV10 potentials and edges of a bulk crystal in our DFT code, 2 runs (6 to 8 atoms): 5 to 7 s each on 16 vCPUs (AMD EPYC).", "HSE06 band edges of a bulk crystal in our DFT code, 2 runs (6 to 8 atoms): 6 to 10 s each on 16 vCPUs (AMD EPYC).", "r²SCAN+rVV10 relaxation of a slab in our DFT code, 3 runs (80 to 230 atoms): 178 to 3,025 s each on 16 vCPUs (Intel Xeon).", "r²SCAN+rVV10 single point of a slab in our DFT code (230 atoms): 372 s on 60 vCPUs (Intel Xeon).", "r²SCAN+rVV10 single point of a slab in our DFT code, 2 runs (80 to 150 atoms): 127 to 179 s each on 16 vCPUs (Intel Xeon)."]}